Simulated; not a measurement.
{"material": "amorphous Al₅₄Hf₃₇Y₉ oxide", "family": "amorphous high-κ oxides", "design": {"base": "Al", "second": "Y", "second_percent": 9, "third": "Hf", "third_percent": 37, "fourth": null, "fourth_percent": 0, "nitrogen": 0}, "nominal_atomic_percent": {"Al": 20.11, "Hf": 13.78, "O": 62.76, "Y": 3.35}, "method": "One cell of this glass, which learned potentials quenched from the melt and DFT then relaxed. One cell's values scatter about the glass's. Springs kept the hot anions from pairing. So fast a quench leaves more disorder than a real glass has, and the composition may really crystallise or unmix. VASP then calculated the cells in r²SCAN+rVV10 at one k-point, without spin. A cell counts as relaxed if no force is over 0.15 eV/Å. A learned potential proposes how the ions follow a strain or a field, and directions in which it slides are pinned. That can leave one cell's modulus a fifth too high. The moduli are Voigt's averages, an upper bound. Neighbours are counted within 1.32 times the cation's usual distance to its three nearest anions, and their means are over the cations. The mean bond length averages each kind of bond's median. The formation energy is from the elements' crystals and molecules, whose runs had their own cutoff and k-meshes, with no correction. The electrons' responses are plain r²SCAN's. The spectrum is of independent electrons on a finer mesh, with the empty bands raised by HSE06's shift. Tauc's line is fitted where α is 30,000 to 200,000 per cm, and no gap is given where it ends well below the cells' lowest transitions. The index is at 633 nm, from ε∞ in a finite field, with that spectrum's dispersion.", "check_against_measurements": {"summary": "Against measurements on dense films and bulk glasses of oxides and oxynitrides, this method's mean error, and its root-mean-square error in a change, were: density 1% low and 5% (45 cases); Young's modulus 18% low and 21% (29 cases); index 1% high and 3% (34 cases); dielectric constant κ 3% low and 37% (76 cases); Tauc gap 13% low and 23% (31 cases, and 1 with no value). Over amorphous materials of all sorts, they were 1% high and 2% for 50 bond lengths, and 1% high and 13% for 53 coordination numbers. No formation energy or thermal conductivity was compared.", "properties": {"density": {"bar": "met", "least_change_taken_as_resolved": "12%"}, "Young's modulus": {"bar": "missed, with an error in a change of 21% (23% among films), against a bar of 11% and 64% for predicting no change", "least_change_taken_as_resolved": "26%"}, "refractive index": {"bar": "missed, with an error in a change of 4.1% among films, against a bar of 3.5% and 19% for predicting no change", "least_change_taken_as_resolved": "7%"}, "dielectric constant κ": {"bar": "missed, with an error in a change of 37% (45% among films), against a bar of 15% and 90% for predicting no change", "least_change_taken_as_resolved": "57%"}, "Tauc gap": {"bar": "missed, with an error in a change of 23%, against a bar of 9% and 39% for predicting no change", "least_change_taken_as_resolved": "26%"}, "mean bond length": {"bar": "missed, with an error in a change of 2.7% among films, against a bar of 2% and 22% for predicting no change", "least_change_taken_as_resolved": "4%"}, "mean coordination number": {"bar": "missed, with an error in a change of 13% (15% among films), against a bar of 10% and 69% for predicting no change", "least_change_taken_as_resolved": "17%"}}}, "atoms_in_the_cell": {"Al": 21, "Hf": 14, "O": 64, "Y": 3}, "density_g_per_cm3": 6.125, "youngs_modulus_gpa": 143.35, "mean_coordination": 5.395, "mean_bond_length_angstrom": 1.986, "formation_energy_ev_per_atom": -3.454, "static_dielectric_constant": 14.059, "refractive_index": 1.887, "tauc_gap_ev": 5.873, "bulk_modulus_gpa": 117.09, "shear_modulus_gpa": 55.307, "electronic_dielectric_constant": 3.481, "hse06_gap_between_levels_at_gamma_ev": 5.452, "failures": [], "structure_from_the_learned_potential": {"cubic_cell_side_angstrom": 10.613, "positions_angstrom": {"Al": [[5.476, 1.054, 4.867], [7.069, 10.297, 8.466], [0.435, 0.964, 2.819], [4.067, 3.689, 5.334], [8.941, 5.503, 9.252], [9.479, 0.627, 9.548], [1.118, 8.814, 9.979], [7.53, 9.78, 5.454], [6.136, 6.074, 4.541], [0.59, 0.296, 7.687], [4.867, 8.477, 7.711], [3.154, 2.209, 2.944], [10.161, 6.344, 0.99], [8.46, 1.391, 4.356], [5.188, 2.19, 7.684], [0.15, 9.779, 4.947], [9.056, 8.021, 3.396], [4.955, 3.687, 10.547], [3.078, 6.818, 9.502], [2.061, 0.874, 0.56], [5.869, 3.491, 2.858]], "Hf": [[8.398, 7.18, 6.73], [0.777, 6.325, 4.107], [6.148, 9.023, 2.521], [8.119, 2.593, 7.191], [3.16, 5.376, 1.651], [3.734, 7.561, 5.066], [0.249, 3.469, 0.754], [7.857, 1.747, 1.38], [6.324, 6.588, 10.408], [2.867, 0.085, 5.669], [2.344, 8.673, 2.1], [2.539, 3.387, 8.707], [5.752, 5.382, 7.404], [0.976, 6.171, 7.456]], "O": [[6.204, 2.999, 1.06], [10.179, 6.654, 5.809], [5.119, 5.508, 0.955], [0.425, 7.909, 0.731], [10.464, 5.09, 10.206], [1.879, 1.388, 7.168], [2.649, 9.082, 4.249], [2.621, 3.078, 4.583], [8.018, 10.434, 9.901], [6.679, 5.016, 3.281], [4.403, 2.302, 9.316], [2.104, 6.521, 5.769], [3.792, 0.849, 4.024], [1.192, 10.414, 1.794], [7.675, 9.216, 7.16], [9.776, 6.729, 8.234], [3.127, 4.129, 0.008], [0.928, 4.111, 7.459], [5.958, 8.334, 0.548], [8.06, 8.076, 4.883], [3.555, 1.388, 1.308], [5.682, 4.709, 9.287], [9.594, 6.412, 2.819], [4.117, 9.349, 1.994], [9.182, 3.667, 1.746], [9.135, 10.402, 4.97], [0.137, 8.466, 3.772], [6.456, 0.301, 1.627], [3.867, 3.495, 7.109], [2.546, 9.862, 10.439], [5.425, 9.775, 8.705], [9.33, 1.065, 2.783], [1.344, 2.351, 2.214], [7.269, 6.453, 8.373], [9.538, 1.858, 0.14], [4.593, 0.981, 6.457], [0.224, 10.142, 9.252], [5.352, 7.436, 3.741], [2.637, 6.78, 3.209], [1.423, 2.145, 10.038], [7.358, 5.667, 5.829], [0.25, 4.506, 4.357], [8.046, 8.737, 2.275], [6.303, 3.483, 6.931], [3.609, 9.015, 6.592], [5.34, 2.806, 4.48], [9.665, 1.227, 7.836], [4.658, 5.37, 5.344], [0.964, 0.716, 4.49], [7.418, 2.457, 3.26], [8.65, 4.027, 8.354], [1.734, 7.715, 8.747], [0.889, 9.672, 6.497], [5.473, 7.373, 6.463], [9.165, 2.727, 5.342], [2.948, 7.144, 0.606], [7.195, 1.081, 5.618], [6.084, 9.992, 4.388], [8.348, 6.26, 0.183], [4.056, 3.762, 2.564], [2.661, 5.435, 8.522], [6.791, 1.412, 8.204], [1.052, 5.222, 1.775], [4.689, 7.165, 8.911]], "Y": [[0.795, 2.878, 5.678], [4.8, 10.48, 0.17], [8.737, 4.387, 3.701]]}}, "structure_relaxed_by_dft": {"cubic_cell_side_angstrom": 10.57, "positions_angstrom": {"Al": [[5.447, 1.048, 4.842], [7.043, 10.244, 8.444], [0.432, 0.972, 2.815], [4.052, 3.682, 5.313], [8.926, 5.483, 9.222], [9.437, 0.602, 9.539], [1.121, 8.762, 9.937], [7.48, 9.718, 5.429], [6.142, 6.095, 4.542], [0.583, 0.289, 7.668], [4.868, 8.437, 7.656], [3.141, 2.21, 2.929], [10.117, 6.32, 1.004], [8.42, 1.372, 4.349], [5.163, 2.172, 7.662], [0.156, 9.714, 4.927], [9.006, 7.995, 3.37], [4.912, 3.679, 10.521], [3.086, 6.782, 9.445], [2.048, 0.87, 0.541], [5.848, 3.489, 2.851]], "Hf": [[8.365, 7.143, 6.706], [0.777, 6.292, 4.056], [6.12, 8.987, 2.491], [8.085, 2.576, 7.171], [3.154, 5.376, 1.649], [3.718, 7.529, 5.026], [0.248, 3.456, 0.761], [7.828, 1.753, 1.379], [6.315, 6.549, 10.349], [2.85, 0.083, 5.65], [2.333, 8.65, 2.082], [2.513, 3.369, 8.662], [5.718, 5.351, 7.37], [0.982, 6.153, 7.409]], "O": [[6.18, 2.997, 1.058], [10.145, 6.655, 5.773], [5.091, 5.477, 0.933], [0.439, 7.877, 0.743], [10.456, 5.081, 10.171], [1.874, 1.384, 7.161], [2.62, 9.056, 4.225], [2.61, 3.08, 4.555], [7.97, 10.38, 9.893], [6.642, 5.018, 3.272], [4.369, 2.281, 9.291], [2.104, 6.48, 5.72], [3.768, 0.851, 4.002], [1.186, 10.389, 1.782], [7.652, 9.169, 7.138], [9.746, 6.705, 8.202], [3.069, 4.128, 0.007], [0.913, 4.1, 7.432], [5.935, 8.294, 0.523], [7.976, 8.006, 4.837], [3.53, 1.405, 1.297], [5.65, 4.676, 9.246], [9.526, 6.383, 2.812], [4.105, 9.333, 1.971], [9.131, 3.673, 1.735], [9.089, 10.319, 4.934], [0.142, 8.42, 3.734], [6.415, 0.317, 1.64], [3.849, 3.469, 7.077], [2.537, 9.82, 10.388], [5.399, 9.729, 8.662], [9.289, 1.075, 2.783], [1.334, 2.364, 2.222], [7.253, 6.413, 8.349], [9.515, 1.839, 0.163], [4.574, 0.969, 6.436], [0.211, 10.076, 9.222], [5.322, 7.408, 3.694], [2.646, 6.768, 3.192], [1.401, 2.128, 9.99], [7.356, 5.608, 5.809], [0.228, 4.482, 4.357], [8.031, 8.738, 2.237], [6.273, 3.458, 6.902], [3.601, 8.963, 6.556], [5.315, 2.797, 4.462], [9.61, 1.206, 7.826], [4.646, 5.358, 5.322], [0.954, 0.712, 4.484], [7.381, 2.447, 3.261], [8.618, 4.001, 8.349], [1.741, 7.683, 8.696], [0.895, 9.63, 6.478], [5.505, 7.349, 6.403], [9.124, 2.702, 5.34], [2.949, 7.125, 0.584], [7.161, 1.058, 5.608], [6.042, 9.943, 4.367], [8.332, 6.234, 0.195], [4.045, 3.756, 2.543], [2.679, 5.414, 8.451], [6.76, 1.4, 8.195], [1.036, 5.231, 1.817], [4.698, 7.114, 8.839]], "Y": [[0.79, 2.868, 5.656], [4.794, 10.479, 0.157], [8.684, 4.375, 3.717]]}}, "run_times": ["melt and quench on the learned potential PET-MAD-S 1.6 (with VASP's single points, to correct its pressure), 6 runs (102 atoms): 5,725 to 5,938 s each on 4 vCPUs (AMD EPYC).", "r²SCAN+rVV10 relaxation in VASP, 6 runs (102 atoms): 375 to 535 s each on 16 vCPUs (AMD EPYC, Intel Xeon).", "r²SCAN response to a field in VASP, 4 runs (102 atoms): 867 to 1,927 s each on 16 vCPUs (AMD EPYC, Intel Xeon).", "r²SCAN+rVV10 force constants in VASP, 4 runs (102 atoms): 543 to 969 s each on 16 vCPUs (AMD EPYC).", "r²SCAN+rVV10 elastic constants in VASP, 6 runs (102 atoms): 667 to 1,782 s each on 16 vCPUs (AMD EPYC, Intel Xeon).", "HSE06 levels in VASP, 4 runs (102 atoms): 126 to 279 s each on 16 vCPUs (AMD EPYC, Intel Xeon).", "r²SCAN optical spectrum in VASP, 4 runs (102 atoms): 544 to 658 s each on 16 vCPUs (AMD EPYC, Intel Xeon)."]}